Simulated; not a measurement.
{"formula": "BaCa2LaRu", "space_group": "P4/mmm", "property": "Mössbauer parameters", "of": {"nucleus": "99Ru"}, "method": {"name": "r²SCAN", "program": "dft", "known_error": "In our tests its isomer shifts missed 11 measured ones by 0.06 mm/s on average, of a range of 1.9."}, "notes": ["The parameters are for atoms at rest. Velocities are for the γ ray of 89.4 keV. The coupling is eQVzz, for the excited level's tabulated quadrupole moment Q of +231 mb (Stone, IAEA, INDC(NDS)-0833, 2021).", "The hyperfine field rests on the calculated magnetic order, leaves out its orbital and dipolar parts, which can be as large, and isn't given as a value. In our tests on two oxides, with parallel spins, it was 0.9 and 2.9 times the measured one.", "The isomer shift is against Ru metal, from the density at the nucleus by a straight line that is fitted to the measured shifts of 11 sites. Four of those are complex ions, which we calculated in salts of our own choice. We haven't compared this nucleus's calculated couplings with measured ones.", "The gradients are those of the magnetic state, whose order, uneven filling of the orbitals or slight distortion can give a site a gradient or an asymmetry that the structure's symmetry forbids.", "The remaining notes are on the crystal's structure and ground state.", "r²SCAN can give a metal moments that are too large, or that the real one lacks, and can choose the wrong order."], "caution": "The crystal's structure or ground state is in some doubt; see the notes after the results.", "values": {"sites": {"Ru": {"isomer_shift_mm_per_s": -0.23, "quadrupole_coupling_mm_per_s": 0.87, "Vzz_1e21_V_per_m2": 11.2, "asymmetry": 0, "Vzz_axis": "along c (towards a neighbouring La)", "contact_hyperfine_field_T": null}}}, "structure": {"cell": {"a": 5.984, "c": 5.214}, "sites": [["Ba", "1a", 0, 0, 0], ["Ca", "2e", 0, 0.5, 0.5], ["La", "1c", 0.5, 0.5, 0], ["Ru", "1d", 0.5, 0.5, 0.5]], "relaxed_in": "r²SCAN", "starting_structure": "a calculated one from the Alexandria database"}, "ground_state": {"method": "r²SCAN", "program": "dft", "energy_above_hull_meV_per_atom": 72, "magnetic_order": "ferromagnetic", "kind_of_order_is_decided_in_this_method": false}, "notes_on_the_results": {"notes": ["At Ru the calculation gives a contact hyperfine field of +29.6 T, counted as positive along the crystal's net spin moment.", "By Löwdin's projections, Ru's d orbitals hold 7.69 electrons, and dxy + dx²−y² − (dxz + dyz)/2 − dz² is +0.23, with z along the axis of Vzz. These counts move charge from anions to cations, so they compare only between sites with like neighbours, and to about 0.03 electron. A positive imbalance makes Vzz more positive, but uneven p orbitals, which aren't counted, often outweigh it.", "The remaining notes are on the crystal's structure and ground state.", "The magnetic order is undecided, since the lowest states are too close to rank with confidence."]}, "run_times": {"this_property": ["r²SCAN single point with electric field gradients (5 atoms, 2,178 k-points, spin-polarised): 50 s on 16 vCPUs (AMD EPYC).", "r²SCAN single point with electric field gradients (5 atoms, 972 k-points, spin-polarised): 79 s on 4 vCPUs (AMD EPYC).", "r²SCAN single point (5 atoms, 640 k-points, spin-polarised): 93 s on 4 vCPUs (AMD EPYC).", "Together these used 25 vCPU-minutes."]}}